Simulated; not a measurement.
{"material": "amorphous As₁₈Se₆₃Te₁₉", "family": "infrared chalcogenide glasses", "design": {"base": "Se", "second": "Te", "second_percent": 19, "third": "As", "third_percent": 18, "fourth": null, "fourth_percent": 0}, "nominal_atomic_percent": {"As": 18.0, "Se": 63.0, "Te": 19.0}, "method": "One cell of this glass, which learned potentials quenched from the melt and DFT then relaxed. One cell's values scatter about the glass's. The melts were cooled under a load, which was chosen to bring six trial glasses near their measured densities. So fast a quench leaves more disorder than a real glass has, and the composition may really crystallise or unmix. VASP then calculated the cells in r²SCAN+rVV10 at one k-point, without spin. A cell counts as relaxed if no force is over 0.15 eV/Å. A learned potential proposes how the ions follow a strain or a field, and directions in which it slides are pinned. That can leave one cell's modulus a fifth too high. The moduli are Voigt's averages, an upper bound. Neighbours are counted within 0.4 Å of the sum of their covalent radii but not across four-membered rings, and their means are over the atoms. The mean bond length averages each kind of bond's median. The formation energy is from the elements' crystals and molecules, whose runs had their own cutoff and k-meshes, with no correction. The electrons' responses are plain r²SCAN's. The spectrum is of independent electrons on a finer mesh, with the empty bands raised by HSE06's shift. Tauc's line is fitted where α is 100,000 to 400,000 per cm. The index is at 1550 nm, from that spectrum alone. The index leaves out the defects' absorption, below the Tauc gap or under 0.25 eV in r²SCAN. A nearly gapless cell's index can be a fifth from the others'.", "check_against_measurements": {"summary": "Against measurements on chalcogenide films and glasses, this method's mean error, and its root-mean-square error in a change, were: density 3% low and 4% (32 cases, and 1 with no value); Young's modulus 14% low and 20% (32 cases); index 7% high and 11% (18 cases); dielectric constant κ 4% high and 24% (8 cases, and 2 with no value); Tauc gap 22% low and 29% (27 cases). Over amorphous materials of all sorts, they were 1% high and 2% for 50 bond lengths, and 1% high and 13% for 53 coordination numbers. Between like materials the Tauc gap did no better than predicting no change. There were too few cases to judge dielectric constant κ. No formation energy or thermal conductivity was compared.", "properties": {"density": {"bar": "met", "least_change_taken_as_resolved": "10%"}, "Young's modulus": {"bar": "missed, with an error in a change of 20%, against a bar of 13% and 44% for predicting no change", "least_change_taken_as_resolved": "22%"}, "refractive index": {"bar": "missed, with an error in a change of 11%, against a bar of 3.5% and 22% for predicting no change", "least_change_taken_as_resolved": "13%"}, "mean bond length": {"bar": "missed, with an error in a change of 2.7% among films, against a bar of 2% and 22% for predicting no change", "least_change_taken_as_resolved": "4%"}, "mean coordination number": {"bar": "missed, with an error in a change of 13% (15% among films), against a bar of 10% and 69% for predicting no change", "least_change_taken_as_resolved": "17%"}}, "failed": {"Tauc gap, between like materials": "an error in a change of 29%, against a bar of 9% and 24% for predicting no change"}}, "atoms_in_the_cell": {"As": 18, "Se": 63, "Te": 19}, "density_g_per_cm3": 4.707, "youngs_modulus_gpa": 16.72, "mean_coordination": 2.24, "mean_bond_length_angstrom": 2.488, "formation_energy_ev_per_atom": 0.05, "bulk_modulus_gpa": 14.028, "shear_modulus_gpa": 6.424, "failures": [], "structure_from_the_learned_potential": {"cubic_cell_side_angstrom": 14.549, "positions_angstrom": {"As": [[8.575, 14.084, 1.182], [4.097, 0.134, 4.35], [13.503, 12.098, 13.166], [5.537, 13.98, 9.861], [11.318, 10.023, 5.515], [11.765, 5.439, 11.592], [9.414, 7.971, 10.09], [10.877, 11.332, 1.189], [1.252, 9.464, 2.976], [3.277, 13.799, 7.666], [7.787, 7.739, 11.952], [0.829, 13.319, 10.563], [13.593, 4.004, 9.163], [0.612, 4.036, 13.04], [4.294, 4.657, 12.176], [8.589, 11.633, 3.728], [11.338, 12.712, 4.112], [2.382, 5.68, 3.12]], "Se": [[1.493, 10.787, 14.278], [6.053, 0.212, 6.687], [0.073, 9.997, 5.02], [5.859, 5.747, 4.646], [8.715, 0.269, 8.491], [4.729, 2.457, 3.952], [2.283, 0.558, 5.901], [6.964, 1.764, 3.454], [1.628, 6.268, 9.992], [5.006, 2.416, 12.402], [3.15, 8.496, 7.61], [10.218, 11.293, 10.336], [9.199, 5.742, 9.184], [0.95, 11.586, 1.867], [3.456, 0.676, 9.595], [0.131, 0.344, 14.344], [3.423, 11.325, 5.019], [5.884, 7.428, 10.501], [7.118, 10.086, 11.925], [9.276, 1.104, 14.099], [7.924, 11.055, 9.948], [12.062, 10.338, 13.846], [6.123, 14.372, 0.979], [4.082, 12.451, 13.152], [2.785, 9.861, 11.128], [13.094, 7.039, 7.138], [12.12, 11.74, 7.101], [2.185, 4.106, 10.985], [12.944, 13.485, 5.706], [14.188, 8.027, 1.94], [5.624, 5.107, 10.197], [5.533, 4.816, 1.515], [11.545, 7.801, 11.179], [8.922, 12.011, 14.478], [4.197, 10.516, 7.095], [13.42, 2.241, 10.795], [11.264, 8.507, 7.456], [9.056, 8.638, 1.851], [2.005, 5.287, 14.444], [11.71, 3.324, 7.834], [9.323, 13.769, 4.773], [12.103, 2.132, 4.169], [2.098, 4.028, 4.803], [12.065, 14.084, 12.951], [1.101, 12.655, 8.29], [8.901, 10.158, 5.633], [5.91, 5.904, 7.011], [1.152, 12.095, 5.178], [13.628, 5.981, 12.981], [6.172, 2.507, 6.945], [0.915, 3.07, 7.929], [10.651, 0.517, 9.805], [13.364, 2.181, 0.489], [11.856, 13.475, 1.867], [13.667, 11.53, 10.851], [2.501, 0.08, 2.44], [0.217, 6.586, 3.718], [14.143, 0.441, 9.344], [9.994, 7.332, 3.606], [6.741, 8.557, 2.05], [5.858, 13.734, 12.249], [6.268, 11.632, 3.715], [10.331, 5.166, 13.518]], "Te": [[5.845, 6.933, 0.243], [4.028, 7.487, 4.166], [5.319, 11.951, 0.953], [9.86, 13.531, 11.726], [12.347, 4.899, 5.898], [3.394, 8.953, 0.284], [10.224, 3.199, 2.59], [8.394, 6.635, 6.96], [3.142, 2.258, 1.25], [2.419, 7.595, 12.604], [8.107, 3.146, 5.325], [8.087, 4.283, 12.585], [1.283, 9.153, 9.252], [2.0, 5.281, 7.221], [7.55, 3.079, 0.494], [7.151, 1.435, 10.246], [11.415, 5.649, 2.327], [2.373, 1.315, 13.267], [14.17, 2.805, 2.81]]}}, "structure_relaxed_by_dft": {"cubic_cell_side_angstrom": 14.559, "positions_angstrom": {"As": [[8.589, 13.864, 1.389], [3.923, 0.356, 4.474], [13.397, 12.122, 13.05], [5.173, 13.97, 10.288], [11.392, 9.913, 5.722], [11.6, 5.353, 11.657], [9.325, 7.847, 9.92], [10.916, 11.215, 1.22], [1.495, 9.811, 2.429], [3.211, 13.837, 7.802], [7.591, 7.506, 11.658], [0.647, 13.262, 10.468], [13.514, 3.999, 9.191], [0.555, 3.91, 12.925], [4.181, 4.736, 12.076], [8.615, 11.578, 4.163], [11.495, 12.577, 4.08], [2.643, 5.754, 2.988]], "Se": [[2.071, 11.409, 13.555], [5.814, 0.525, 7.011], [14.481, 10.518, 4.095], [6.156, 6.021, 4.484], [8.292, 0.325, 8.751], [4.799, 2.627, 4.023], [2.174, 0.66, 6.129], [6.996, 1.559, 3.764], [1.417, 6.261, 9.887], [5.024, 2.622, 12.79], [2.661, 8.465, 6.951], [10.144, 11.392, 10.27], [9.257, 5.573, 9.127], [1.274, 11.872, 1.152], [3.094, 0.579, 9.824], [14.53, 0.424, 0.049], [3.367, 11.462, 4.972], [5.709, 7.321, 10.158], [7.392, 9.839, 12.205], [9.245, 1.014, 14.435], [7.813, 11.078, 10.244], [12.064, 10.296, 13.862], [6.117, 14.073, 1.247], [4.46, 11.549, 13.287], [2.752, 9.712, 10.78], [13.198, 7.053, 7.141], [12.588, 11.578, 7.036], [2.144, 3.953, 10.956], [13.012, 13.553, 5.617], [14.477, 8.127, 1.648], [5.58, 4.973, 10.076], [5.673, 4.928, 1.716], [11.307, 7.741, 11.284], [8.99, 11.985, 14.492], [3.928, 10.439, 7.029], [13.451, 2.145, 10.745], [11.647, 8.715, 7.83], [9.437, 8.208, 0.95], [1.91, 5.243, 14.352], [11.685, 3.21, 7.822], [9.537, 13.697, 4.892], [12.422, 2.237, 4.251], [2.322, 4.189, 4.758], [12.008, 14.123, 12.955], [1.071, 12.482, 8.259], [9.019, 10.245, 6.131], [6.227, 6.501, 6.849], [1.153, 12.361, 5.006], [13.558, 5.905, 12.918], [6.09, 2.845, 7.172], [0.729, 3.236, 7.726], [10.31, 0.857, 9.934], [13.19, 2.357, 0.409], [11.912, 13.375, 1.831], [13.457, 11.47, 10.76], [2.153, 0.466, 2.777], [0.53, 6.866, 3.537], [13.985, 0.352, 9.214], [10.027, 7.465, 3.133], [7.169, 8.62, 0.963], [5.193, 13.72, 12.707], [6.306, 12.016, 4.565], [10.369, 4.961, 13.688]], "Te": [[5.955, 6.506, 14.37], [4.222, 7.646, 4.033], [5.554, 11.783, 2.12], [9.826, 13.616, 11.655], [12.161, 4.993, 5.991], [3.763, 8.386, 0.203], [10.34, 3.177, 2.878], [8.799, 6.195, 6.731], [3.374, 2.182, 1.3], [2.244, 7.535, 12.635], [8.122, 3.136, 5.518], [8.001, 4.137, 12.962], [1.128, 8.905, 9.068], [2.148, 5.353, 7.339], [7.649, 2.913, 0.898], [6.731, 1.487, 10.586], [11.741, 5.645, 2.571], [2.159, 1.247, 13.477], [14.143, 3.247, 2.568]]}}, "run_times": ["melt and quench on a learned NEP in LAMMPS, and an anneal on PET-MAD-S 1.6, 6 runs (100 atoms): 859 to 1,311 s each on 4 vCPUs (AMD EPYC, Intel Xeon).", "r²SCAN+rVV10 relaxation in VASP, 6 runs (100 atoms): 858 to 3,041 s each on 16 vCPUs (AMD EPYC).", "r²SCAN response to a field in VASP, 2 runs (100 atoms): 1,433 to 2,756 s each on 16 vCPUs (AMD EPYC, Intel Xeon).", "r²SCAN+rVV10 force constants in VASP, 2 runs (100 atoms): 500 to 678 s each on 16 vCPUs (AMD EPYC, Intel Xeon).", "r²SCAN+rVV10 elastic constants in VASP, 6 runs (100 atoms): 992 to 1,964 s each on 16 vCPUs (AMD EPYC).", "HSE06 levels in VASP, 4 runs (100 atoms): 224 to 337 s each on 16 vCPUs (AMD EPYC).", "r²SCAN optical spectrum in VASP, 4 runs (100 atoms): 359 to 961 s each on 16 vCPUs (AMD EPYC, Intel Xeon).", "r²SCAN response to a field in VASP, with no result, 2 runs: 74 to 183 s each on 16 vCPUs (AMD EPYC, Intel Xeon)."]}